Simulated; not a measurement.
{"formula": "TmZnSn2", "space_group": "P4/nmm", "property": "surface energy and work function", "of": {"face": "(1 1 2)", "termination": "Sn, with Tm2Zn2Sn2 at 0.35 Å beneath it as cut"}, "method": {"name": "r²SCAN on a slab", "program": "our DFT code", "known_error": "In our r²SCAN tests, work functions were 0.2 eV too low on average and up to 0.7 (37 faces of 16 crystals), and five elements' mean surface energies within 21% of measurement; compounds' are untested."}, "notes": ["The surface stress is rough: in our test on one face of a metal, it went from 0.8 to 1.9 N/m with the mesh and the thickness.", "The slab is bare and stoichiometric. A learned potential (PET-OMat) chose its cut and starting positions, from which r²SCAN relaxed it. A reconstruction may have been missed, and no other thickness was tried.", "The values leave out spin–orbit coupling.", "The remaining notes are on the crystal's structure and ground state.", "Tm is calculated as trivalent, with its 4f electrons held in the core, so their moment and levels are left out. Its PAW file is pslibrary's, regenerated with an added f projector that was set by agreement with VASP.", "r²SCAN puts grey tin, the reference for Sn, about 0.1 eV per atom too far below white tin, the metal (against the real difference in Mehl et al., arXiv:2010.07168). So a metal's formation energy can be about 0.1 eV too high for each Sn atom, as our fit to measured intermetallics also finds, with a wide scatter. That changes its energy above the hull only where elemental Sn is a competing phase.", "The ground state's values with spin–orbit coupling are our DFT code's without it, plus the changes that VASP finds in r²SCAN, since our DFT code can't add it with our PAW files that hold 4f electrons in the core."], "structure": {"origin_choice": 2, "cell": {"a": 4.3, "c": 9.745}, "sites": [["Tm", "2c", 0.25, 0.25, 0.2496], ["Zn", "2a", 0.75, 0.25, 0], ["Sn", "2b", 0.75, 0.25, 0.5], ["Sn", "2c", 0.25, 0.25, 0.8179]], "relaxed_in": "r²SCAN", "starting_structure": "a calculated one from the Materials Project", "slab": {"atoms": 32, "thickness_A": 10.3, "surface_cell": {"a": 6.08, "b": 11.49, "gamma": 90.0}}}, "values": {"surface_energy_J_per_m2": 0.8, "work_function_eV": 4.09, "tensile_surface_stress_averaged_over_directions_N_per_m": 1.5, "outer_atoms_move_out_from_slab_middle_A": {"Sn": 0.12}}, "ground_state": {"method": "r²SCAN", "program": "our DFT code", "energy_above_hull_meV_per_atom": 33, "magnetic_order_without_4f_moments": "none"}, "notes_on_the_results": {"notes": ["The cut breaks 11.5 Tm–Sn (3.11 to 3.25 Å), 5.7 Tm–Zn (3.25 Å), 5.7 Zn–Sn (2.79 Å), 2.9 Sn–Sn (3.04 Å) and 2.9 Zn–Zn (3.04 Å) bonds per nm², for the two new faces together."]}, "run_times": {"this_property": ["The learned potential PET-OMat, first guess at the structure, which DFT may not use (8 atoms): 8 s on 4 vCPUs (AMD EPYC).", "The learned potential PET-OMat, screening and relaxations of candidate slabs, 3 runs (at most 112 atoms): from 26 s (1 face) to 3.6 min (12 faces) on 16 vCPUs (AMD EPYC), summing to 4.6 min.", "Our DFT code, r²SCAN relaxation in a fixed cell, 4 runs (cell with vacuum): from 20 s (16 atoms, 81 k-points, 5 steps) to 2.0 min (32 atoms, 45 k-points, 11 steps) on 16 vCPUs (Intel Xeon), summing to 4.5 min.", "Our DFT code, r²SCAN single point, 5 runs: from 25 s (32 atoms, 45 k-points, cell with vacuum) to 49 s (24 atoms, 78 k-points, cell with vacuum) on 16 vCPUs, summing to 3.1 min.", "Our DFT code, r²SCAN single point, 3 runs (8 atoms): from 36 s (1,183 k-points) to 2.9 min (1,170 k-points) on 4 vCPUs (Intel Xeon), summing to 4.5 min.", "Together these used 3.6 vCPU-hours.", "These runs were for 4 cuts of its faces together."]}}